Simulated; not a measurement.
{"material": "Fm-3m Rh₂P(100) on Pm-3m Ni₃Ge(100)", "family": "joints between two conductors", "design": {"substrate": "Ni3Ge", "film": "Rh2P", "fit": 1}, "method": "One abrupt interface between two stoichiometric slabs in vacuum, at 0 K, with the film strained to the substrate. Indices are on the axes of each space group's standard setting. Each crystal was relaxed beforehand in r²SCAN+rVV10 in VASP. The learned potential PET-MAD ranked its faces and endings, and with D3 chose the arrangement, and but for magnetic metals and some other magnets set the film's thinning and inner displacements and each slab's far face, which DFT holds as they are. r²SCAN+rVV10 in our DFT code (PAW, 480 eV, dipole correction) relaxed up to 6 Å on each side of the interface, and the same atoms of each slab alone, for up to three pairs of endings. The values are those of the pair with the highest work of separation less the cost of its two cuts, which is the potential's less what the bare slabs gain in DFT.", "check_against_measurements": {"summary": "The works were compared with published values for 30 pairs. The 6 pairs of solid elements, whose values rest on estimated surface energies, were 0.27 J/m² off (root mean square), but the 24 of a metal on a carbide, nitride or boride, mostly measured as liquid drops and then raised by 28% (the median by which the solid metals' calculated surface energies exceed their liquids' measured surface tensions), were 1.3 J/m² too high on average, and their differences hardly beat predicting none (1.15 against 1.26 J/m²). The work functions of 41 faces, nearly all of elements, were 0.31 eV off, and 0.11 eV too low on average. Works between other compounds, and the distance, are unchecked. About a fifth of the library was added after this comparison: most of its magnets, ordered alloys and semimetals, every crystal of over 24 atoms, and those with Pr, Nd or a noble gas.", "properties": {"work of separation": {"bar": "missed, with an error in a change of 1.18 J/m², against a bar of 0.45 and 1.44 for predicting no change", "least_change_taken_as_resolved": "1.45 J/m²"}, "contact potential": {"bar": "missed, with an error in a change of 0.41 eV, against a bar of 0.30 and 0.82 for predicting no change", "least_change_taken_as_resolved": "0.45 eV"}}}, "warnings": ["Nothing tests how far the two crystals would react in time, or whether this interface could be grown. Other faces, endings or oxygen contents can give very different values."], "substrate": {"formula": "Ni3Ge", "space_group": "Pm-3m", "lattice_lengths_A": [3.523, 3.523, 3.523], "face": "(100)", "cells_in_the_ending": 1, "outer_planes_before_relaxing": "Ni₂, NiGe at 1.8 Å", "on_the_relaxed_bare_face": "each element's outermost atom lies at a depth of 0.0 Å for Ni and 1.7 Å for Ge", "bare_work_function_eV": 5.07}, "film": {"formula": "Rh2P", "space_group": "Fm-3m", "lattice_lengths_A": [5.498, 5.498, 5.498], "face": "(100)", "cells_in_the_ending": 1, "outer_planes_before_relaxing": "Rh₂, P at 1.4 Å, Rh₂ at 2.7 Å", "on_the_relaxed_bare_face": "each element's outermost atom lies at a depth of 0.0 Å for Rh and 1.2 Å for P", "note": "The lattice lengths are the unstrained crystal's, and the bare levels the strained film's.", "bare_work_function_eV": 4.74}, "fit": "4 cells of Rh₂P(100) on 5 of Ni₃Ge(100), with [01-1] along [012], in 62.1 Å² and 140 atoms; the film is strained by +1.3% and +1.3% in the plane and −0.3% along its normal", "values": {"work_of_separation_J_per_m2": 4.81, "shortest_distance_across_A": 2.47, "contact_potential_eV": -0.33}, "standard_errors": {}, "definitions": {"work_of_separation_J_per_m2": "The energy to part the interface into two relaxed slabs, with the film still strained.", "shortest_distance_across_A": "The shortest distance between an atom of the substrate and one of the film.", "contact_potential_eV": "The film's work function less the substrate's, on the bare faces that join."}, "search": ["the learned potential PET-MAD, with D3's dispersion, relaxed 32 placings of 4 pairs of endings, and has a work of separation of 5.05 J/m² for this one", "Ni₃Ge ends, before relaxing and in one cell of its face, in Ni₂, NiGe at 1.8 Å", "Rh₂P ends, before relaxing and in one cell of its face, in Rh₂, P at 1.4 Å, Rh₂ at 2.7 Å"], "other_endings": ["in the same DFT with Ni₃Ge ending in NiGe, Ni₂ at 1.8 Å, which ranks 0.43 J/m² behind: contact potential +0.25 eV and work of separation 4.36 J/m², with a bare work function of 4.49 eV for Ni₃Ge and Rh–Ge nearest across (its joined cell's furthest atom, of Rh, moved 0.77 Å)", "in the same DFT with Rh₂P ending in P, Rh₂ at 1.4 Å, P at 2.7 Å, which ranks 1.03 J/m² behind: contact potential −0.21 eV and work of separation 3.90 J/m², with a bare work function of 4.85 eV for Rh₂P and P–Ni nearest across (its joined cell's furthest atom, of Ni, moved 0.44 Å)"], "bonding": "shortest distance across 2.47 Å (Rh–Ni, the film's atom first); contacts within 1.17 times their covalent radii and 0.7 Å of both atoms' shortest: Rh–Ni 51.6 per nm² at 2.47–2.92 Å", "structure": {"cell_A": [[3.523, 7.046, 0.0], [-7.046, 3.523, 0.0], [0.0, 0.0, 40.32]], "symbols": "Ni Ge Ni Ni Ni Ge Ni Ni Ni Ge Ni Ni Ni Ge Ni Ni Ni Ge Ni Ni Ni Ge Ni Ni Ni Ge Ni Ni Ni Ge Ni Ni Ni Ge Ni Ni Ni Ge Ni Ni Ni Ge Ni Ni Ni Ge Ni Ni Ni Ge Ni Ni Ni Ge Ni Ni Ni Ge Ni Ni Ni Ge Ni Ni Ni Ge Ni Ni Ni Ge Ni Ni Ni Ge Ni Ni Ni Ge Ni Ni P Rh Rh P Rh Rh P Rh Rh P Rh Rh P Rh Rh P Rh Rh P Rh Rh P Rh Rh P Rh Rh P Rh Rh P Rh Rh P Rh Rh P Rh Rh P Rh Rh P Rh Rh P Rh Rh P Rh Rh P Rh Rh P Rh Rh P Rh Rh", "substrate_atoms": 80, "positions_from_the_learned_potential_A": [[-1.76, 5.28, 7.09], [-3.52, 3.52, 7.1], [-3.52, 5.29, 8.8], [-1.76, 3.52, 8.8], [-1.76, 5.28, 10.56], [-3.52, 3.52, 10.58], [-3.52, 5.28, 12.32], [-1.76, 3.52, 12.32], [-1.76, 5.28, 14.08], [-3.52, 3.52, 14.08], [-3.52, 5.28, 15.83], [-1.76, 3.53, 15.83], [-1.76, 5.28, 17.58], [-3.52, 3.5, 17.6], [-3.54, 5.26, 19.26], [-1.74, 3.5, 19.27], [-1.76, 8.81, 7.09], [-3.52, 7.05, 7.1], [-3.52, 8.81, 8.8], [-1.76, 7.05, 8.8], [-1.76, 8.81, 10.56], [-3.52, 7.05, 10.58], [-3.52, 8.81, 12.32], [-1.76, 7.05, 12.32], [-1.76, 8.81, 14.08], [-3.52, 7.05, 14.08], [-3.52, 8.81, 15.84], [-1.76, 7.04, 15.83], [-1.73, 8.81, 17.57], [-3.54, 7.05, 17.59], [-3.51, 8.8, 19.25], [-1.79, 7.07, 19.26], [-5.28, 5.28, 7.09], [-7.05, 3.52, 7.1], [-0.0, 1.76, 8.8], [-5.29, 3.52, 8.8], [-5.29, 5.28, 10.56], [3.52, 7.05, 10.58], [0.0, 1.76, 12.32], [-5.28, 3.52, 12.32], [-5.28, 5.28, 14.08], [0.0, 0.0, 14.08], [-0.01, 1.76, 15.84], [-5.28, 3.53, 15.84], [-5.29, 5.32, 17.57], [-7.04, 3.52, 17.6], [-0.02, 1.77, 19.25], [-5.27, 3.54, 19.25], [1.76, 5.28, 7.09], [0.0, 3.52, 7.1], [-0.0, 5.29, 8.8], [1.76, 3.52, 8.8], [1.76, 5.28, 10.56], [-0.0, 3.52, 10.58], [0.0, 5.28, 12.32], [1.76, 3.52, 12.32], [1.76, 5.28, 14.08], [0.0, 3.52, 14.08], [-0.0, 5.29, 15.83], [1.76, 3.52, 15.81], [1.76, 5.25, 17.57], [0.02, 3.52, 17.6], [0.02, 5.31, 19.27], [-5.28, 7.04, 19.45], [-1.76, 1.76, 7.09], [0.0, 7.05, 7.1], [-3.52, 1.76, 8.8], [1.76, 7.05, 8.8], [-1.76, 1.76, 10.56], [-0.0, 7.05, 10.58], [-3.52, 1.76, 12.32], [1.76, 7.05, 12.32], [-1.76, 1.76, 14.08], [0.0, 7.05, 14.08], [-0.0, 8.81, 15.81], [1.76, 7.04, 15.84], [-1.8, 1.76, 17.57], [0.0, 7.06, 17.6], [-0.0, 8.8, 19.45], [1.75, 7.03, 19.25], [-0.01, 8.8, 33.23], [-1.77, 9.68, 32.06], [-2.65, 3.52, 32.06], [-2.65, 7.92, 30.67], [-0.89, 7.04, 29.33], [-1.77, 9.68, 29.33], [-0.01, 8.8, 27.97], [-1.77, 9.68, 26.6], [-0.89, 7.04, 26.6], [-2.65, 7.93, 25.23], [-0.9, 7.05, 23.9], [1.75, 7.91, 23.88], [-0.01, 8.81, 22.5], [-1.99, 9.15, 21.25], [-0.37, 6.8, 21.28], [-1.77, 5.28, 33.23], [-3.53, 6.16, 32.06], [-0.89, 7.04, 32.06], [-4.41, 4.4, 30.67], [-2.65, 3.51, 29.33], [-3.53, 6.16, 29.33], [-1.77, 5.28, 27.97], [-3.53, 6.16, 26.6], [-2.65, 3.52, 26.6], [-4.42, 4.4, 25.23], [-2.64, 3.51, 23.89], [-0.01, 4.41, 23.89], [-1.77, 5.28, 22.47], [-3.29, 6.68, 21.28], [-3.17, 3.77, 21.28], [3.51, 7.04, 33.23], [1.75, 7.92, 32.06], [0.87, 1.75, 32.06], [0.87, 6.16, 30.67], [2.63, 5.28, 29.33], [1.75, 7.92, 29.33], [3.51, 7.04, 27.97], [1.75, 7.92, 26.6], [2.63, 5.28, 26.6], [0.87, 6.16, 25.23], [-4.4, 8.8, 23.88], [-5.29, 2.65, 23.88], [3.52, 7.04, 22.44], [-1.54, 1.42, 21.25], [2.1, 5.52, 21.25], [1.75, 3.52, 33.23], [-0.01, 4.4, 32.06], [2.63, 5.28, 32.06], [-0.89, 2.64, 30.67], [0.87, 1.75, 29.33], [-0.01, 4.4, 29.33], [1.75, 3.52, 27.97], [-0.01, 4.4, 26.6], [0.87, 1.75, 26.6], [-0.89, 2.64, 25.23], [0.86, 1.76, 23.88], [-3.53, 6.15, 23.89], [1.76, 3.52, 22.5], [-0.24, 3.88, 21.28], [-5.64, 5.05, 21.25]], "relaxed_positions_A": [[-1.76, 5.28, 7.09], [-3.52, 3.52, 7.1], [-3.52, 5.29, 8.8], [-1.76, 3.52, 8.8], [-1.76, 5.28, 10.56], [-3.52, 3.52, 10.58], [-3.52, 5.28, 12.32], [-1.76, 3.52, 12.32], [-1.76, 5.28, 14.08], [-3.52, 3.52, 14.08], [-3.52, 5.28, 15.84], [-1.76, 3.53, 15.84], [-1.76, 5.28, 17.6], [-3.53, 3.5, 17.62], [-3.56, 5.27, 19.3], [-1.75, 3.49, 19.3], [-1.76, 8.81, 7.09], [-3.52, 7.05, 7.1], [-3.52, 8.81, 8.8], [-1.76, 7.05, 8.8], [-1.76, 8.81, 10.56], [-3.52, 7.05, 10.58], [-3.52, 8.81, 12.32], [-1.76, 7.05, 12.32], [-1.76, 8.81, 14.08], [-3.52, 7.05, 14.08], [-3.52, 8.81, 15.85], [-1.76, 7.04, 15.84], [-1.74, 8.8, 17.57], [-3.54, 7.05, 17.62], [-3.52, 8.8, 19.29], [-1.77, 7.08, 19.3], [-5.28, 5.28, 7.09], [-7.05, 3.52, 7.1], [-0.0, 1.76, 8.8], [-5.29, 3.52, 8.8], [-5.29, 5.28, 10.56], [3.52, 7.05, 10.58], [0.0, 1.76, 12.32], [-5.28, 3.52, 12.32], [-5.28, 5.28, 14.08], [0.0, 0.0, 14.08], [-0.0, 1.76, 15.85], [-5.29, 3.53, 15.85], [-5.28, 5.31, 17.57], [-7.05, 3.52, 17.61], [-0.0, 1.77, 19.29], [-5.28, 3.52, 19.29], [1.76, 5.28, 7.09], [0.0, 3.52, 7.1], [-0.0, 5.29, 8.8], [1.76, 3.52, 8.8], [1.76, 5.28, 10.56], [-0.0, 3.52, 10.58], [0.0, 5.28, 12.32], [1.76, 3.52, 12.32], [1.76, 5.28, 14.08], [0.0, 3.52, 14.08], [-0.01, 5.29, 15.84], [1.76, 3.52, 15.83], [1.75, 5.26, 17.57], [0.02, 3.52, 17.62], [0.03, 5.3, 19.3], [-5.29, 7.04, 19.46], [-1.76, 1.76, 7.09], [0.0, 7.05, 7.1], [-3.52, 1.76, 8.8], [1.76, 7.05, 8.8], [-1.76, 1.76, 10.56], [-0.0, 7.05, 10.58], [-3.52, 1.76, 12.32], [1.76, 7.05, 12.32], [-1.76, 1.76, 14.08], [0.0, 7.05, 14.08], [-0.0, 8.81, 15.83], [1.76, 7.04, 15.85], [-1.79, 1.77, 17.57], [0.0, 7.06, 17.62], [-0.0, 8.81, 19.46], [1.76, 7.04, 19.29], [-0.0, 8.8, 33.24], [-1.77, 9.68, 32.07], [-2.65, 3.52, 32.07], [-2.65, 7.92, 30.68], [-0.89, 7.04, 29.34], [-1.77, 9.68, 29.34], [-0.01, 8.8, 27.98], [-1.77, 9.68, 26.61], [-0.89, 7.04, 26.61], [-2.65, 7.93, 25.26], [-0.93, 7.06, 23.9], [1.74, 7.87, 23.88], [-0.0, 8.8, 22.54], [-1.97, 9.1, 21.26], [-0.35, 6.79, 21.3], [-1.76, 5.28, 33.24], [-3.53, 6.16, 32.07], [-0.88, 7.04, 32.07], [-4.41, 4.4, 30.68], [-2.65, 3.52, 29.34], [-3.53, 6.16, 29.34], [-1.77, 5.28, 27.98], [-3.53, 6.16, 26.61], [-2.65, 3.52, 26.61], [-4.42, 4.4, 25.26], [-2.6, 3.5, 23.9], [0.02, 4.44, 23.9], [-1.77, 5.28, 22.51], [-3.27, 6.7, 21.3], [-3.18, 3.77, 21.29], [3.52, 7.04, 33.24], [1.76, 7.92, 32.07], [0.88, 1.76, 32.07], [0.88, 6.16, 30.68], [2.64, 5.28, 29.34], [1.76, 7.92, 29.34], [3.52, 7.04, 27.98], [1.76, 7.92, 26.61], [2.64, 5.28, 26.61], [0.88, 6.16, 25.26], [-4.36, 8.79, 23.88], [-5.28, 2.69, 23.88], [3.52, 7.04, 22.42], [-1.56, 1.47, 21.27], [2.05, 5.49, 21.27], [1.76, 3.52, 33.24], [-0.0, 4.4, 32.07], [2.64, 5.28, 32.07], [-0.89, 2.64, 30.68], [0.87, 1.76, 29.34], [-0.01, 4.4, 29.34], [1.76, 3.52, 27.98], [-0.01, 4.4, 26.61], [0.88, 1.76, 26.61], [-0.89, 2.63, 25.26], [0.82, 1.77, 23.88], [-3.55, 6.12, 23.9], [1.76, 3.52, 22.54], [-0.25, 3.87, 21.3], [-5.58, 5.08, 21.27]], "largest_force_eV_per_A": 0.025}, "run_times": ["structure search with the learned potential PET-MAD and D3 (140 atoms): 193 s on 16 vCPUs (AMD EPYC).", "r²SCAN+rVV10 relaxation of a slab in our DFT code, 7 runs (60 to 140 atoms): 68 to 809 s each on 16 vCPUs (Intel Xeon).", "r²SCAN+rVV10 single point of a slab in our DFT code, 7 runs (60 to 140 atoms): 40 to 665 s each on 16 vCPUs (AMD EPYC, Intel Xeon)."]}